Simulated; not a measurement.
{"formula": "Mg2Cd2TeSe3", "space_group": "C2", "property": "point defect", "of": {"defect": "interstitial H"}, "method": {"name": "HSE06 supercell at one k-point, with the atoms held where r²SCAN+rVV10 left them after a search in PBEsol, and corrected for its size", "program": "VASP 6.6.1, with our DFT code for the band gap and the permittivities, and pydefect 0.10.1 for the correction", "known_error": "Hydrogen's levels were 0.09 eV from measured ones on average in eight semiconductors."}, "notes": ["Charges from +1 to −1 were calculated, in a supercell of 48 atoms whose images lie 11.5 Å apart. There, at one mean-value k-point, away from Γ, VASP relaxed 13 defect structures with PBEsol, and then, with r²SCAN+rVV10, the best at each charge that the defect held. A relaxation stops, often at its first step in the second functional, once it is predicted to gain under 4 meV more in the first or 8 meV in the second, and that gain is counted. One that runs out of steps may have up to 50 meV left. The size correction (after Kumagai and Oba) uses a static permittivity of 8.2 to 8.3 by axis.", "Only its likeliest places were calculated, so a lower one may have been missed. Only the nearest neighbours are listed, so longer bonds may be left out.", "The remaining notes are on the crystal's structure and ground state.", "The gap in r²SCAN+rVV10 is typically 20 to 30% too narrow, by our tests.", "With spin–orbit coupling a gap in r²SCAN+rVV10 is usually too narrow, so it needn't be nearer the real one than the gap without."], "structure": {"cell": {"a": 13.672, "b": 6.128, "c": 6.129, "beta": 116.44}, "sites": [["Mg", "4c", 0.132, 0, 0.3975], ["Cd", "4c", 0.128, 0.4753, 0.8691], ["Te", "2a", 0, 0.7496, 0], ["Se", "2b", 0, 0.2245, 0.5], ["Se", "4c", 0.25, 0.2359, 0.2595]], "relaxed_in": "r²SCAN+rVV10", "starting_structure": "a calculated one from the Open Quantum Materials Database"}, "values": {"host_band_gap_eV": 2.38, "stable_charges": [1, -1], "transition_levels": [{"charges": "+1/-1", "above_valence_band_eV": 1.62, "below_conduction_band_eV": 0.77}]}, "ground_state": {"method": "r²SCAN+rVV10", "program": "our DFT code", "energy_above_hull_meV_per_atom": 49, "magnetic_order": "none"}, "notes_on_the_results": {"notes": ["VASP then ran HSE06 on three of the defect's structures and on the perfect cell, with the atoms held. Those are the states that were stable in r²SCAN or might become so, and the hybrid hasn't tested any other charge. The valence-band top is the perfect cell's highest level, moved by r²SCAN's step from its k-point to the true top, and the gap of 2.4 eV is HSE06's by our DFT code. These values leave out spin–orbit coupling, which narrows the ground state's gap by 0.15 eV.", "As the Fermi level rises through the gap, the defect's charge goes from +1 to −1. (+1/−1) lies 1.62 eV above the valence-band top and 0.77 eV below the conduction-band bottom. It takes more than one electron at once (negative U), and there the charge 0 lies 0.73 eV higher by a hydrogen-like estimate.", "Counting from the valence-band top, the study from r²SCAN+rVV10's energies, in the same gap, has (+1/−1) at 1.48 eV.", "At a charge of +1, it has 1 Se at 1.49 Å, and one Cd atom has moved 0.7 Å away from it. At a charge of −1, it has 2 Mg at 1.98 to 2.13 Å and 1 Cd at 2.03 Å."]}, "run_times": {"this_property": ["Our DFT code, r²SCAN single point, 2 runs (8 atoms): 8 s (36 k-points) and 30 s (200 k-points) on 4 vCPUs.", "Our DFT code, r²SCAN single point with band energies (8 atoms, 36 k-points, bands at 106 k-points): 9 s on 16 vCPUs (AMD EPYC).", "Our DFT code, r²SCAN single point with band energies, 2 runs (8 atoms): 8 s (75 k-points, bands at 4 k-points) and 13 s (36 k-points, bands at 5 k-points) on 4 vCPUs.", "Our DFT code, HSE06 single point (8 atoms, 48 k-points): 44 s on 16 vCPUs (AMD EPYC).", "Our DFT code, r²SCAN DFPT Γ-point phonons, permittivity and Born charges with their ground state (8 atoms, 72 k-points, 7×7×7 k-mesh for the density and further k-points of its own for the field's response): 2.6 min on 16 vCPUs (AMD EPYC).", "pydefect, finite-size charge corrections, 15 runs: 2 to 3 s each on 4 vCPUs, summing to 40 s.", "Its runs, timed or not, include those on the perfect crystal, and the semilocal search for the defect's structures."]}}